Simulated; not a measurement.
{"formula": "RbCaF3", "space_group": "Pm-3m", "property": "electronic permittivity and Born charges", "method": {"name": "HSE06 perturbation theory, with the ions held, on the structure from r²SCAN", "program": "dft", "known_error": "In our tests of HSE06 on 19 crystals without moments, the electronic permittivity was typically 2% from the measured one, and at worst 35% too low."}, "notes": ["The indices and the reflectance, at normal incidence, hold well below the gap and above the vibrations, and the polarisability is by Clausius and Mossotti's relation.", "Tensors have x along a and y in the plane of a and b, and a Born tensor is that of the atom at its site's listed position, with a row for each direction of the field.", "The structure's stability wasn't tested in HSE06.", "The remaining notes are on the crystal's structure and ground state.", "The gap of a halide in r²SCAN is typically 25 to 35% too narrow, by our tests."], "structure": {"cell": {"a": 4.45}, "sites": [["Rb", "1a", 0, 0, 0], ["Ca", "1b", 0.5, 0.5, 0.5], ["F", "3c", 0, 0.5, 0.5]], "relaxed_in": "r²SCAN", "starting_structure": "a measured one from the Crystallography Open Database"}, "values": {"electronic_permittivity": 2.02, "refractive_index": 1.42, "principal_refractive_indices": [1.422, 1.422, 1.422], "birefringence": 0.0, "reflectance_below_the_gap": 0.03, "electronic_polarisability_Å3_per_formula_unit": 5.34, "electronic_permittivity_tensor": [[2.02, 0, 0], [0, 2.02, 0], [0, 0, 2.02]], "born_charges_e": [{"site": "Rb", "mean": 1.21}, {"site": "Ca", "mean": 2.33}, {"site": "F", "mean": -1.18, "tensor": [[-1.59, 0, 0], [0, -0.97, 0], [0, 0, -0.97]]}]}, "ground_state": {"method": "r²SCAN", "program": "dft", "energy_above_hull_meV_per_atom": 0, "magnetic_order": "none"}, "run_times": {"this_property": ["HSE06 single point (5 atoms, 32 k-points): 6 s on 16 vCPUs (AMD EPYC).", "HSE06 DFPT permittivity and Born charges with their ground state (5 atoms, 32 k-points, further k-points of its own for the field's response): 13 s on 16 vCPUs (AMD EPYC).", "Together these used 5.1 vCPU-minutes."]}}